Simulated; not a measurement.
{"material": "amorphous GaNbO₄ on 4H-SiC", "family": "amorphous insulators on GaN and silicon carbide", "design": {"channel": "4H-SiC", "host": "Nb", "guest": "Ga", "share": 0.5, "nitrogen": 0}, "what": "one periodic stack of amorphous GaNbO₄ and 4H-SiC(0001), with two interfaces", "formula": "Ga17Nb17C120H24O80Si120", "method": "Quenched from the melt with the learned potential PET-MAD, and partly relaxed in r²SCAN with the channel's inner planes held. The barriers use this stack's line-up, HSE06 edges for the channel, and dielectric-dependent PBE0 edges for the vibrating glass. The channel is two mirrored halves, whose backs are capped with hydrogen and face each other across a gap.", "check_against_measurements": {"summary": "Barriers for holes were compared with 18 photoemission values from three groups, mostly of simple oxides on GaN. A change of insulator within one group's values was 0.63 eV off, against 1.03 eV for predicting no change, but among the metal oxides alone it was hardly better than predicting no change. Barriers for electrons failed the same check (1.6 eV off, no better than no change), and oxynitrides, the interface's own dipole and the other properties are unchecked.", "properties": {"barrier for holes": {"bar": "missed, with an error in a change of 0.63 eV, where 0.5 was allowed and predicting no change gives 1.03", "least_change_taken_as_resolved": "0.65 eV"}}, "failed": {"barrier for electrons": "an error in a change of 1.63 eV, against a bar of 0.50 and 1.60 for predicting no change"}}, "known_limit": "Against 12 measured cases on GaN and SiC, ten of this method's conduction edges were within about 0.8 eV, as often high as low. MgO's was about 3 eV too low, and that of an oxide of Al and Ti 1.5 eV too high. So a change in the barrier for electrons between insulators was no better than predicting none.", "caveats": ["By our own rule, a cell is partly crystallised if its cations' strongest Bragg peak is over half a perfect crystal's. Glassy ones have 0.15 to 0.4 of it, and some lie between.", "The hybrid's gaps of these glasses can miss those of real films by about 2 eV either way. Silica's is 9.9 eV against a measured 8.9 (Afanas'ev and Stesmans, 2000), and MgO's barriers on GaN are 2.3 eV for holes and 0.1 for electrons, against a measured 1.2 and 2.8 (Supardan and colleagues, 2019)."], "quench_ps": 14.1, "partly_crystallised": false, "strongest_bragg_peak_of_the_cations": 0.331, "barriers_ev": {"electrons": -0.475, "holes": 2.969}, "r2scan_gap_at_one_k_point_ev": 1.031, "largest_force_left_ev_angstrom": 0.039, "structure_from_learned_potential": {"lattice_angstrom": [[9.228, 5.328, 0.0], [-9.228, 5.328, 0.0], [0.0, 0.0, 47.588]], "sites_fractional": [["Si", 0.9963, 0.4993, 0.5751], ["Si", 0.1651, 0.8329, 0.5746], ["Si", 0.9946, 0.9964, 0.576], ["Si", 0.1568, 0.3338, 0.5785], ["Si", 0.3336, 0.6697, 0.5761], ["Si", 0.3294, 0.1694, 0.5766], ["Si", 0.4956, 0.4974, 0.5769], ["Si", 0.6619, 0.8345, 0.574], ["Si", 0.5014, 0.0015, 0.5763], ["Si", 0.6589, 0.3316, 0.5763], ["Si", 0.8335, 0.6677, 0.5765], ["Si", 0.8315, 0.165, 0.5747], ["C", 0.1648, 0.6652, 0.5626], ["C", 0.3328, 0.0013, 0.5635], ["C", 0.1608, 0.1677, 0.5639], ["C", 0.3283, 0.4991, 0.5642], ["C", 0.4965, 0.8344, 0.5617], ["C", 0.4964, 0.3334, 0.5621], ["C", 0.665, 0.6665, 0.5637], ["C", 0.8304, 0.9988, 0.5616], ["C", 0.6652, 0.168, 0.5627], ["C", 0.8289, 0.499, 0.5632], ["C", 0.9985, 0.8326, 0.5622], ["C", 0.9956, 0.3338, 0.5623], ["Si", 0.1665, 0.6661, 0.5229], ["Si", 0.3335, 0.0006, 0.5234], ["Si", 0.1657, 0.1674, 0.5238], ["Si", 0.332, 0.4992, 0.5239], ["Si", 0.4992, 0.8336, 0.5226], ["Si", 0.4993, 0.3334, 0.5231], ["Si", 0.6665, 0.6662, 0.5234], ["Si", 0.8331, 0.9999, 0.5226], ["Si", 0.6662, 0.167, 0.5231], ["Si", 0.8322, 0.4996, 0.5232], ["Si", 0.9996, 0.8333, 0.5229], ["Si", 0.9996, 0.3335, 0.5229], ["C", 0.1667, 0.5, 0.5098], ["C", 0.3333, 0.8333, 0.5098], ["C", 0.1667, 1.0, 0.5098], ["C", 0.3333, 0.3333, 0.5098], ["C", 0.5, 0.6667, 0.5098], ["C", 0.5, 0.1667, 0.5098], ["C", 0.6667, 0.5, 0.5098], ["C", 0.8333, 0.8333, 0.5098], ["C", 0.6667, 1.0, 0.5098], ["C", 0.8333, 0.3333, 0.5098], ["C", 0.0, 0.6667, 0.5098], ["C", 0.0, 0.1667, 0.5098], ["Si", 0.1667, 0.5, 0.47], ["Si", 0.3333, 0.8333, 0.47], ["Si", 0.1667, 1.0, 0.47], ["Si", 0.3333, 0.3333, 0.47], ["Si", 0.5, 0.6667, 0.47], ["Si", 0.5, 0.1667, 0.47], ["Si", 0.6667, 0.5, 0.47], ["Si", 0.8333, 0.8333, 0.47], ["Si", 0.6667, 1.0, 0.47], ["Si", 0.8333, 0.3333, 0.47], ["Si", 0.0, 0.6667, 0.47], ["Si", 0.0, 0.1667, 0.47], ["C", 0.1667, 0.6667, 0.4568], ["C", 0.3333, 0.0, 0.4568], ["C", 0.1667, 0.1667, 0.4568], ["C", 0.3333, 0.5, 0.4568], ["C", 0.5, 0.8333, 0.4568], ["C", 0.5, 0.3333, 0.4568], ["C", 0.6667, 0.6667, 0.4568], ["C", 0.8333, 0.0, 0.4568], ["C", 0.6667, 0.1667, 0.4568], ["C", 0.8333, 0.5, 0.4568], ["C", 0.0, 0.8333, 0.4568], ["C", 0.0, 0.3333, 0.4568], ["Si", 0.1667, 0.6667, 0.4171], ["Si", 0.3333, 0.0, 0.4171], ["Si", 0.1667, 0.1667, 0.4171], ["Si", 0.3333, 0.5, 0.4171], ["Si", 0.5, 0.8333, 0.4171], ["Si", 0.5, 0.3333, 0.4171], ["Si", 0.6667, 0.6667, 0.4171], ["Si", 0.8333, 0.0, 0.4171], ["Si", 0.6667, 0.1667, 0.4171], ["Si", 0.8333, 0.5, 0.4171], ["Si", 0.0, 0.8333, 0.4171], ["Si", 0.0, 0.3333, 0.4171], ["C", 1.0, 0.5, 0.404], ["C", 0.1667, 0.8333, 0.404], ["C", 0.0, 0.0, 0.404], ["C", 0.1667, 0.3333, 0.404], ["C", 0.3333, 0.6667, 0.404], ["C", 0.3333, 0.1667, 0.404], ["C", 0.5, 0.5, 0.404], ["C", 0.6667, 0.8333, 0.404], ["C", 0.5, 1.0, 0.404], ["C", 0.6667, 0.3333, 0.404], ["C", 0.8333, 0.6667, 0.404], ["C", 0.8333, 0.1667, 0.404], ["Si", 1.0, 0.5, 0.3642], ["Si", 0.1667, 0.8333, 0.3642], ["Si", 0.0, 0.0, 0.3642], ["Si", 0.1667, 0.3333, 0.3642], ["Si", 0.3333, 0.6667, 0.3642], ["Si", 0.3333, 0.1667, 0.3642], ["Si", 0.5, 0.5, 0.3642], ["Si", 0.6667, 0.8333, 0.3642], ["Si", 0.5, 1.0, 0.3642], ["Si", 0.6667, 0.3333, 0.3642], ["Si", 0.8333, 0.6667, 0.3642], ["Si", 0.8333, 0.1667, 0.3642], ["C", 0.1667, 0.6667, 0.351], ["C", 0.3333, 0.0, 0.351], ["C", 0.1667, 0.1667, 0.351], ["C", 0.3333, 0.5, 0.351], ["C", 0.5, 0.8333, 0.351], ["C", 0.5, 0.3333, 0.351], ["C", 0.6667, 0.6667, 0.351], ["C", 0.8333, 0.0, 0.351], ["C", 0.6667, 0.1667, 0.351], ["C", 0.8333, 0.5, 0.351], ["C", 0.0, 0.8333, 0.351], ["C", 0.0, 0.3333, 0.351], ["H", 0.1667, 0.6667, 0.3285], ["H", 0.3333, 0.0, 0.3285], ["H", 0.1667, 0.1667, 0.3285], ["H", 0.3333, 0.5, 0.3285], ["H", 0.5, 0.8333, 0.3285], ["H", 0.5, 0.3333, 0.3285], ["H", 0.6667, 0.6667, 0.3285], ["H", 0.8333, 0.0, 0.3285], ["H", 0.6667, 0.1667, 0.3285], ["H", 0.8333, 0.5, 0.3285], ["H", 0.0, 0.8333, 0.3285], ["H", 0.0, 0.3333, 0.3285], ["Si", 0.0005, 0.5015, 0.0], ["Si", 0.1693, 0.8359, 0.0012], ["Si", 0.0051, 0.0022, 1.0], ["Si", 0.1717, 0.3385, 0.999], ["Si", 0.3366, 0.6708, 0.001], ["Si", 0.3346, 0.1683, 0.9994], ["Si", 0.5053, 0.5051, 0.999], ["Si", 0.6713, 0.8379, 0.9996], ["Si", 0.5028, 0.0006, 0.9996], ["Si", 0.6752, 0.3362, 0.9985], ["Si", 0.8391, 0.669, 0.9995], ["Si", 0.8355, 0.1671, 0.9996], ["C", 0.1682, 0.6681, 0.0134], ["C", 0.3371, 0.0025, 0.013], ["C", 0.1698, 0.1707, 0.013], ["C", 0.3372, 0.5037, 0.0134], ["C", 0.5036, 0.8358, 0.0135], ["C", 0.5045, 0.3354, 0.0113], ["C", 0.6717, 0.6707, 0.0124], ["C", 0.8381, 0.0027, 0.0129], ["C", 0.6688, 0.1668, 0.0128], ["C", 0.836, 0.5018, 0.0138], ["C", 0.0039, 0.8364, 0.0138], ["C", 0.0019, 0.3347, 0.0123], ["Si", 0.1665, 0.6666, 0.053], ["Si", 0.3342, 0.0007, 0.0528], ["Si", 0.1672, 0.1676, 0.0526], ["Si", 0.334, 0.5005, 0.0527], ["Si", 0.5008, 0.8338, 0.0529], ["Si", 0.501, 0.3338, 0.0519], ["Si", 0.6675, 0.6673, 0.0523], ["Si", 0.8342, 0.0005, 0.0527], ["Si", 0.6669, 0.1667, 0.0525], ["Si", 0.8335, 0.5001, 0.0528], ["Si", 0.0004, 0.8338, 0.053], ["Si", 0.0001, 0.3334, 0.0524], ["C", 0.1667, 0.5, 0.066], ["C", 0.3333, 0.8333, 0.066], ["C", 0.1667, 1.0, 0.066], ["C", 0.3333, 0.3333, 0.066], ["C", 0.5, 0.6667, 0.066], ["C", 0.5, 0.1667, 0.066], ["C", 0.6667, 0.5, 0.066], ["C", 0.8333, 0.8333, 0.066], ["C", 0.6667, 1.0, 0.066], ["C", 0.8333, 0.3333, 0.066], ["C", 0.0, 0.6667, 0.066], ["C", 0.0, 0.1667, 0.066], ["Si", 0.1667, 0.5, 0.1058], ["Si", 0.3333, 0.8333, 0.1058], ["Si", 0.1667, 1.0, 0.1058], ["Si", 0.3333, 0.3333, 0.1058], ["Si", 0.5, 0.6667, 0.1058], ["Si", 0.5, 0.1667, 0.1058], ["Si", 0.6667, 0.5, 0.1058], ["Si", 0.8333, 0.8333, 0.1058], ["Si", 0.6667, 1.0, 0.1058], ["Si", 0.8333, 0.3333, 0.1058], ["Si", 0.0, 0.6667, 0.1058], ["Si", 0.0, 0.1667, 0.1058], ["C", 0.1667, 0.6667, 0.1191], ["C", 0.3333, 0.0, 0.1191], ["C", 0.1667, 0.1667, 0.1191], ["C", 0.3333, 0.5, 0.1191], ["C", 0.5, 0.8333, 0.1191], ["C", 0.5, 0.3333, 0.1191], ["C", 0.6667, 0.6667, 0.1191], ["C", 0.8333, 0.0, 0.1191], ["C", 0.6667, 0.1667, 0.1191], ["C", 0.8333, 0.5, 0.1191], ["C", 0.0, 0.8333, 0.1191], ["C", 0.0, 0.3333, 0.1191], ["Si", 0.1667, 0.6667, 0.1587], ["Si", 0.3333, 0.0, 0.1587], ["Si", 0.1667, 0.1667, 0.1587], ["Si", 0.3333, 0.5, 0.1587], ["Si", 0.5, 0.8333, 0.1587], ["Si", 0.5, 0.3333, 0.1587], ["Si", 0.6667, 0.6667, 0.1587], ["Si", 0.8333, 0.0, 0.1587], ["Si", 0.6667, 0.1667, 0.1587], ["Si", 0.8333, 0.5, 0.1587], ["Si", 0.0, 0.8333, 0.1587], ["Si", 0.0, 0.3333, 0.1587], ["C", 1.0, 0.5, 0.1718], ["C", 0.1667, 0.8333, 0.1718], ["C", 0.0, 0.0, 0.1718], ["C", 0.1667, 0.3333, 0.1718], ["C", 0.3333, 0.6667, 0.1718], ["C", 0.3333, 0.1667, 0.1718], ["C", 0.5, 0.5, 0.1718], ["C", 0.6667, 0.8333, 0.1718], ["C", 0.5, 1.0, 0.1718], ["C", 0.6667, 0.3333, 0.1718], ["C", 0.8333, 0.6667, 0.1718], ["C", 0.8333, 0.1667, 0.1718], ["Si", 1.0, 0.5, 0.2116], ["Si", 0.1667, 0.8333, 0.2116], ["Si", 0.0, 0.0, 0.2116], ["Si", 0.1667, 0.3333, 0.2116], ["Si", 0.3333, 0.6667, 0.2116], ["Si", 0.3333, 0.1667, 0.2116], ["Si", 0.5, 0.5, 0.2116], ["Si", 0.6667, 0.8333, 0.2116], ["Si", 0.5, 1.0, 0.2116], ["Si", 0.6667, 0.3333, 0.2116], ["Si", 0.8333, 0.6667, 0.2116], ["Si", 0.8333, 0.1667, 0.2116], ["C", 0.1667, 0.6667, 0.2249], ["C", 0.3333, 0.0, 0.2249], ["C", 0.1667, 0.1667, 0.2249], ["C", 0.3333, 0.5, 0.2249], ["C", 0.5, 0.8333, 0.2249], ["C", 0.5, 0.3333, 0.2249], ["C", 0.6667, 0.6667, 0.2249], ["C", 0.8333, 0.0, 0.2249], ["C", 0.6667, 0.1667, 0.2249], ["C", 0.8333, 0.5, 0.2249], ["C", 0.0, 0.8333, 0.2249], ["C", 0.0, 0.3333, 0.2249], ["H", 0.1667, 0.6667, 0.2474], ["H", 0.3333, 0.0, 0.2474], ["H", 0.1667, 0.1667, 0.2474], ["H", 0.3333, 0.5, 0.2474], ["H", 0.5, 0.8333, 0.2474], ["H", 0.5, 0.3333, 0.2474], ["H", 0.6667, 0.6667, 0.2474], ["H", 0.8333, 0.0, 0.2474], ["H", 0.6667, 0.1667, 0.2474], ["H", 0.8333, 0.5, 0.2474], ["H", 0.0, 0.8333, 0.2474], ["H", 0.0, 0.3333, 0.2474], ["O", 0.3042, 0.9855, 0.9209], ["Nb", 0.861, 0.7165, 0.8925], ["Ga", 0.3167, 0.99, 0.6702], ["O", 0.3428, 0.5213, 0.9112], ["Nb", 0.0123, 0.6833, 0.6346], ["O", 0.1883, 0.4204, 0.7637], ["O", 0.7033, 0.338, 0.9651], ["O", 0.6946, 0.8414, 0.6566], ["O", 0.1029, 0.1853, 0.7127], ["O", 0.8654, 0.1211, 0.85], ["O", 0.8619, 0.5211, 0.9183], ["O", 0.9329, 0.6283, 0.8649], ["O", 0.9998, 0.3443, 0.9179], ["O", 0.1067, 0.2032, 0.8103], ["O", 0.3311, 0.1786, 0.6101], ["O", 0.2491, 0.858, 0.77], ["Nb", 0.9995, 0.731, 0.7724], ["O", 0.6631, 0.9332, 0.7626], ["Nb", 0.3302, 0.8395, 0.9365], ["O", 0.1631, 0.636, 0.7053], ["O", 0.8276, 0.1624, 0.9646], ["O", 0.8379, 0.1576, 0.6091], ["O", 0.4505, 0.9135, 0.6612], ["Nb", 0.8441, 0.3527, 0.9352], ["Ga", 0.6041, 0.1648, 0.6349], ["O", 0.3142, 0.3144, 0.6613], ["O", 0.3366, 0.6755, 0.966], ["Ga", 0.2226, 0.3183, 0.7391], ["Ga", 0.4607, 0.3317, 0.6327], ["O", 0.8547, 0.6676, 0.6111], ["O", 0.9483, 0.1292, 0.6541], ["Ga", 0.1708, 0.0974, 0.7904], ["O", 0.507, 0.35, 0.7201], ["O", 0.3386, 0.9957, 0.7117], ["Nb", 0.6663, 0.1053, 0.7739], ["O", 0.1681, 0.2898, 0.8671], ["Ga", 0.2526, 0.8099, 0.7301], ["O", 0.2848, 0.198, 0.7576], ["Nb", 0.6874, 0.0036, 0.9379], ["O", 0.9917, 0.6687, 0.8086], ["Ga", 0.7095, 0.6847, 0.6675], ["O", 0.789, 0.9838, 0.9093], ["O", 0.8559, 0.6742, 0.966], ["O", 0.1709, 0.8346, 0.9662], ["Nb", 0.9843, 0.6446, 0.6957], ["O", 0.3134, 0.1505, 0.9652], ["Nb", 0.4888, 0.7944, 0.6403], ["O", 0.5486, 0.0407, 0.8066], ["Nb", 0.0595, 0.6007, 0.8423], ["O", 0.6393, 0.321, 0.6108], ["O", 0.5911, 0.4898, 0.6622], ["Nb", 0.4946, 0.739, 0.7624], ["O", 0.9726, 0.9742, 0.6097], ["O", 0.5575, 0.1545, 0.752], ["O", 0.5017, 0.517, 0.9651], ["O", 0.8115, 0.5183, 0.7127], ["Ga", 0.0345, 0.4294, 0.7756], ["O", 0.6553, 0.8486, 0.6082], ["O", 0.4979, 0.985, 0.9648], ["O", 0.798, 0.6236, 0.7629], ["Nb", 0.3394, 0.9045, 0.8064], ["Ga", 0.4481, 0.4249, 0.6882], ["O", 0.4039, 0.6359, 0.6644], ["Ga", 0.8288, 0.9827, 0.6287], ["O", 0.0783, 0.4675, 0.8633], ["O", 0.5201, 0.0037, 0.6108], ["O", 0.3338, 0.4651, 0.7116], ["O", 0.0312, 0.9203, 0.7778], ["Ga", 0.345, 0.5154, 0.9504], ["O", 0.897, 0.7171, 0.6667], ["Nb", 0.1223, 0.1771, 0.6742], ["O", 0.0048, 0.829, 0.9196], ["Ga", 0.5164, 0.6902, 0.8965], ["O", 0.2447, 0.7738, 0.8369], ["O", 0.4965, 0.8348, 0.9198], ["O", 0.4943, 0.4913, 0.6107], ["O", 0.4013, 0.765, 0.7333], ["O", 0.1534, 0.8128, 0.6089], ["Ga", 0.7675, 0.9471, 0.8701], ["O", 0.5335, 0.5831, 0.7586], ["O", 0.1613, 0.0324, 0.6708], ["O", 0.0562, 0.7823, 0.7254], ["Ga", 0.2484, 0.5445, 0.6886], ["O", 0.1699, 0.1811, 0.917], ["Ga", 0.9989, 0.6697, 0.9448], ["O", 0.6695, 0.6503, 0.902], ["O", 0.8506, 0.2568, 0.7736], ["O", 0.9967, 0.5051, 0.9654], ["O", 0.9948, 0.5039, 0.6105], ["O", 0.8826, 0.8593, 0.8685], ["Nb", 0.0436, 0.2767, 0.8397], ["O", 0.6951, 0.1735, 0.9205], ["O", 0.2863, 0.0426, 0.811], ["O", 0.1853, 0.3557, 0.9649], ["Nb", 0.6594, 0.5437, 0.7344], ["O", 0.1576, 0.7946, 0.6629], ["O", 0.0419, 0.585, 0.7589], ["Nb", 0.9711, 0.3357, 0.6397], ["O", 0.4052, 0.7491, 0.7935], ["O", 0.0203, 0.0052, 0.9656], ["Ga", 0.1584, 0.3437, 0.9039], ["O", 0.1059, 0.3802, 0.6703], ["O", 0.3521, 0.6959, 0.6104], ["Ga", 0.4029, 0.1562, 0.7346], ["O", 0.581, 0.8049, 0.8656], ["O", 0.6791, 0.8655, 0.9655], ["O", 0.4671, 0.1738, 0.657], ["O", 0.6681, 0.6681, 0.7074], ["O", 0.0283, 0.4339, 0.8146], ["O", 0.1233, 0.3408, 0.6121], ["Nb", 0.1664, 0.0397, 0.938], ["O", 0.1682, 0.69, 0.9227], ["O", 0.782, 0.2478, 0.6525], ["O", 0.9761, 0.523, 0.6605]]}, "structure_after_r2scan": {"lattice_angstrom": [[9.228, 5.328, 0.0], [-9.228, 5.328, 0.0], [0.0, 0.0, 47.588]], "sites_fractional": [["Si", 0.996, 0.4979, 0.575], ["Si", 0.1645, 0.8316, 0.5745], ["Si", 0.9945, 0.995, 0.576], ["Si", 0.1567, 0.3317, 0.5782], ["Si", 0.3333, 0.668, 0.5759], ["Si", 0.3287, 0.1679, 0.5766], ["Si", 0.496, 0.4964, 0.5772], ["Si", 0.6613, 0.833, 0.5739], ["Si", 0.5007, 1.0, 0.5762], ["Si", 0.6584, 0.33, 0.5762], ["Si", 0.8332, 0.6663, 0.5763], ["Si", 0.8312, 0.1637, 0.5746], ["C", 0.1647, 0.6642, 0.5628], ["C", 0.3322, 0.0001, 0.5637], ["C", 0.1605, 0.166, 0.5639], ["C", 0.3286, 0.4978, 0.5644], ["C", 0.496, 0.8329, 0.5617], ["C", 0.4961, 0.3323, 0.5622], ["C", 0.6647, 0.6655, 0.5638], ["C", 0.8301, 0.9976, 0.5617], ["C", 0.6651, 0.1668, 0.5628], ["C", 0.8286, 0.4976, 0.5634], ["C", 0.9983, 0.8315, 0.5622], ["C", 0.9955, 0.3327, 0.5624], ["Si", 0.1666, 0.6659, 0.5229], ["Si", 0.3334, 0.0002, 0.5234], ["Si", 0.1656, 0.167, 0.5237], ["Si", 0.3321, 0.4989, 0.5238], ["Si", 0.4991, 0.8333, 0.5226], ["Si", 0.4992, 0.3332, 0.5231], ["Si", 0.6665, 0.666, 0.5234], ["Si", 0.833, 0.9997, 0.5226], ["Si", 0.6662, 0.1668, 0.523], ["Si", 0.8321, 0.4993, 0.5232], ["Si", 0.9996, 0.833, 0.5228], ["Si", 0.9994, 0.3333, 0.5228], ["C", 0.1667, 0.5, 0.5098], ["C", 0.3333, 0.8333, 0.5098], ["C", 0.1667, 1.0, 0.5098], ["C", 0.3333, 0.3333, 0.5098], ["C", 0.5, 0.6667, 0.5098], ["C", 0.5, 0.1667, 0.5098], ["C", 0.6667, 0.5, 0.5098], ["C", 0.8333, 0.8333, 0.5098], ["C", 0.6667, 1.0, 0.5098], ["C", 0.8333, 0.3333, 0.5098], ["C", 0.0, 0.6667, 0.5098], ["C", 0.0, 0.1667, 0.5098], ["Si", 0.1667, 0.5, 0.47], ["Si", 0.3333, 0.8333, 0.47], ["Si", 0.1667, 1.0, 0.47], ["Si", 0.3333, 0.3333, 0.47], ["Si", 0.5, 0.6667, 0.47], ["Si", 0.5, 0.1667, 0.47], ["Si", 0.6667, 0.5, 0.47], ["Si", 0.8333, 0.8333, 0.47], ["Si", 0.6667, 1.0, 0.47], ["Si", 0.8333, 0.3333, 0.47], ["Si", 0.0, 0.6667, 0.47], ["Si", 0.0, 0.1667, 0.47], ["C", 0.1667, 0.6667, 0.4568], ["C", 0.3333, 0.0, 0.4568], ["C", 0.1667, 0.1667, 0.4568], ["C", 0.3333, 0.5, 0.4568], ["C", 0.5, 0.8333, 0.4568], ["C", 0.5, 0.3333, 0.4568], ["C", 0.6667, 0.6667, 0.4568], ["C", 0.8333, 0.0, 0.4568], ["C", 0.6667, 0.1667, 0.4568], ["C", 0.8333, 0.5, 0.4568], ["C", 0.0, 0.8333, 0.4568], ["C", 0.0, 0.3333, 0.4568], ["Si", 0.1667, 0.6667, 0.4171], ["Si", 0.3333, 0.0, 0.4171], ["Si", 0.1667, 0.1667, 0.4171], ["Si", 0.3333, 0.5, 0.4171], ["Si", 0.5, 0.8333, 0.4171], ["Si", 0.5, 0.3333, 0.4171], ["Si", 0.6667, 0.6667, 0.4171], ["Si", 0.8333, 0.0, 0.4171], ["Si", 0.6667, 0.1667, 0.4171], ["Si", 0.8333, 0.5, 0.4171], ["Si", 0.0, 0.8333, 0.4171], ["Si", 0.0, 0.3333, 0.4171], ["C", 1.0, 0.5, 0.404], ["C", 0.1667, 0.8333, 0.404], ["C", 0.0, 0.0, 0.404], ["C", 0.1667, 0.3333, 0.404], ["C", 0.3333, 0.6667, 0.404], ["C", 0.3333, 0.1667, 0.404], ["C", 0.5, 0.5, 0.404], ["C", 0.6667, 0.8333, 0.404], ["C", 0.5, 1.0, 0.404], ["C", 0.6667, 0.3333, 0.404], ["C", 0.8333, 0.6667, 0.404], ["C", 0.8333, 0.1667, 0.404], ["Si", 1.0, 0.5, 0.3642], ["Si", 0.1667, 0.8333, 0.3642], ["Si", 0.0, 0.0, 0.3642], ["Si", 0.1667, 0.3333, 0.3642], ["Si", 0.3333, 0.6667, 0.3642], ["Si", 0.3333, 0.1667, 0.3642], ["Si", 0.5, 0.5, 0.3642], ["Si", 0.6667, 0.8333, 0.3642], ["Si", 0.5, 1.0, 0.3642], ["Si", 0.6667, 0.3333, 0.3642], ["Si", 0.8333, 0.6667, 0.3642], ["Si", 0.8333, 0.1667, 0.3642], ["C", 0.1667, 0.6667, 0.351], ["C", 0.3333, 0.0, 0.351], ["C", 0.1667, 0.1667, 0.351], ["C", 0.3333, 0.5, 0.351], ["C", 0.5, 0.8333, 0.351], ["C", 0.5, 0.3333, 0.351], ["C", 0.6667, 0.6667, 0.351], ["C", 0.8333, 0.0, 0.351], ["C", 0.6667, 0.1667, 0.351], ["C", 0.8333, 0.5, 0.351], ["C", 0.0, 0.8333, 0.351], ["C", 0.0, 0.3333, 0.351], ["H", 0.1667, 0.6667, 0.3285], ["H", 0.3333, 0.0, 0.3285], ["H", 0.1667, 0.1667, 0.3285], ["H", 0.3333, 0.5, 0.3285], ["H", 0.5, 0.8333, 0.3285], ["H", 0.5, 0.3333, 0.3285], ["H", 0.6667, 0.6667, 0.3285], ["H", 0.8333, 0.0, 0.3285], ["H", 0.6667, 0.1667, 0.3285], ["H", 0.8333, 0.5, 0.3285], ["H", 0.0, 0.8333, 0.3285], ["H", 0.0, 0.3333, 0.3285], ["Si", 1.0, 0.4995, 0.0003], ["Si", 0.1688, 0.8343, 0.0013], ["Si", 0.0047, 0.0001, 0.0003], ["Si", 0.1709, 0.3364, 0.9994], ["Si", 0.336, 0.669, 0.0012], ["Si", 0.3342, 0.1667, 0.9998], ["Si", 0.505, 0.5038, 0.9992], ["Si", 0.6709, 0.8358, 0.0002], ["Si", 0.5022, 0.9986, 0.9997], ["Si", 0.6746, 0.3348, 0.9987], ["Si", 0.8388, 0.6674, 0.9997], ["Si", 0.8352, 0.1657, 0.9999], ["C", 0.1678, 0.6667, 0.0133], ["C", 0.3369, 0.0011, 0.0129], ["C", 0.1694, 0.169, 0.013], ["C", 0.3367, 0.5022, 0.0134], ["C", 0.5031, 0.8341, 0.0135], ["C", 0.5042, 0.3342, 0.0112], ["C", 0.6715, 0.6691, 0.0124], ["C", 0.838, 0.0014, 0.0129], ["C", 0.6682, 0.1653, 0.0127], ["C", 0.8355, 0.5002, 0.0138], ["C", 0.0034, 0.8346, 0.0138], ["C", 0.0017, 0.333, 0.0124], ["Si", 0.1663, 0.6663, 0.053], ["Si", 0.3341, 0.0003, 0.0528], ["Si", 0.167, 0.1672, 0.0527], ["Si", 0.3339, 0.5003, 0.0528], ["Si", 0.5006, 0.8334, 0.053], ["Si", 0.5009, 0.3335, 0.052], ["Si", 0.6675, 0.6671, 0.0524], ["Si", 0.8343, 0.0003, 0.0528], ["Si", 0.6667, 0.1663, 0.0525], ["Si", 0.8334, 0.4998, 0.0529], ["Si", 0.0004, 0.8334, 0.0531], ["Si", 1.0, 0.333, 0.0525], ["C", 0.1667, 0.5, 0.066], ["C", 0.3333, 0.8333, 0.066], ["C", 0.1667, 1.0, 0.066], ["C", 0.3333, 0.3333, 0.066], ["C", 0.5, 0.6667, 0.066], ["C", 0.5, 0.1667, 0.066], ["C", 0.6667, 0.5, 0.066], ["C", 0.8333, 0.8333, 0.066], ["C", 0.6667, 1.0, 0.066], ["C", 0.8333, 0.3333, 0.066], ["C", 0.0, 0.6667, 0.066], ["C", 0.0, 0.1667, 0.066], ["Si", 0.1667, 0.5, 0.1058], ["Si", 0.3333, 0.8333, 0.1058], ["Si", 0.1667, 1.0, 0.1058], ["Si", 0.3333, 0.3333, 0.1058], ["Si", 0.5, 0.6667, 0.1058], ["Si", 0.5, 0.1667, 0.1058], ["Si", 0.6667, 0.5, 0.1058], ["Si", 0.8333, 0.8333, 0.1058], ["Si", 0.6667, 1.0, 0.1058], ["Si", 0.8333, 0.3333, 0.1058], ["Si", 0.0, 0.6667, 0.1058], ["Si", 0.0, 0.1667, 0.1058], ["C", 0.1667, 0.6667, 0.1191], ["C", 0.3333, 0.0, 0.1191], ["C", 0.1667, 0.1667, 0.1191], ["C", 0.3333, 0.5, 0.1191], ["C", 0.5, 0.8333, 0.1191], ["C", 0.5, 0.3333, 0.1191], ["C", 0.6667, 0.6667, 0.1191], ["C", 0.8333, 0.0, 0.1191], ["C", 0.6667, 0.1667, 0.1191], ["C", 0.8333, 0.5, 0.1191], ["C", 0.0, 0.8333, 0.1191], ["C", 0.0, 0.3333, 0.1191], ["Si", 0.1667, 0.6667, 0.1587], ["Si", 0.3333, 0.0, 0.1587], ["Si", 0.1667, 0.1667, 0.1587], ["Si", 0.3333, 0.5, 0.1587], ["Si", 0.5, 0.8333, 0.1587], ["Si", 0.5, 0.3333, 0.1587], ["Si", 0.6667, 0.6667, 0.1587], ["Si", 0.8333, 0.0, 0.1587], ["Si", 0.6667, 0.1667, 0.1587], ["Si", 0.8333, 0.5, 0.1587], ["Si", 0.0, 0.8333, 0.1587], ["Si", 0.0, 0.3333, 0.1587], ["C", 1.0, 0.5, 0.1718], ["C", 0.1667, 0.8333, 0.1718], ["C", 0.0, 0.0, 0.1718], ["C", 0.1667, 0.3333, 0.1718], ["C", 0.3333, 0.6667, 0.1718], ["C", 0.3333, 0.1667, 0.1718], ["C", 0.5, 0.5, 0.1718], ["C", 0.6667, 0.8333, 0.1718], ["C", 0.5, 1.0, 0.1718], ["C", 0.6667, 0.3333, 0.1718], ["C", 0.8333, 0.6667, 0.1718], ["C", 0.8333, 0.1667, 0.1718], ["Si", 1.0, 0.5, 0.2116], ["Si", 0.1667, 0.8333, 0.2116], ["Si", 0.0, 0.0, 0.2116], ["Si", 0.1667, 0.3333, 0.2116], ["Si", 0.3333, 0.6667, 0.2116], ["Si", 0.3333, 0.1667, 0.2116], ["Si", 0.5, 0.5, 0.2116], ["Si", 0.6667, 0.8333, 0.2116], ["Si", 0.5, 1.0, 0.2116], ["Si", 0.6667, 0.3333, 0.2116], ["Si", 0.8333, 0.6667, 0.2116], ["Si", 0.8333, 0.1667, 0.2116], ["C", 0.1667, 0.6667, 0.2249], ["C", 0.3333, 0.0, 0.2249], ["C", 0.1667, 0.1667, 0.2249], ["C", 0.3333, 0.5, 0.2249], ["C", 0.5, 0.8333, 0.2249], ["C", 0.5, 0.3333, 0.2249], ["C", 0.6667, 0.6667, 0.2249], ["C", 0.8333, 0.0, 0.2249], ["C", 0.6667, 0.1667, 0.2249], ["C", 0.8333, 0.5, 0.2249], ["C", 0.0, 0.8333, 0.2249], ["C", 0.0, 0.3333, 0.2249], ["H", 0.1667, 0.6667, 0.2474], ["H", 0.3333, 0.0, 0.2474], ["H", 0.1667, 0.1667, 0.2474], ["H", 0.3333, 0.5, 0.2474], ["H", 0.5, 0.8333, 0.2474], ["H", 0.5, 0.3333, 0.2474], ["H", 0.6667, 0.6667, 0.2474], ["H", 0.8333, 0.0, 0.2474], ["H", 0.6667, 0.1667, 0.2474], ["H", 0.8333, 0.5, 0.2474], ["H", 0.0, 0.8333, 0.2474], ["H", 0.0, 0.3333, 0.2474], ["O", 0.3056, 0.9803, 0.9212], ["Nb", 0.8615, 0.7009, 0.8927], ["Ga", 0.3178, 0.9843, 0.6686], ["O", 0.3428, 0.5146, 0.9118], ["Nb", 0.0117, 0.6785, 0.6338], ["O", 0.1582, 0.3904, 0.7615], ["O", 0.7027, 0.3354, 0.965], ["O", 0.6933, 0.8326, 0.6568], ["O", 0.106, 0.1682, 0.7112], ["O", 0.8687, 0.1087, 0.8511], ["O", 0.8626, 0.5168, 0.9178], ["O", 0.9348, 0.6177, 0.8621], ["O", 0.9981, 0.3371, 0.9185], ["O", 0.1112, 0.1906, 0.8113], ["O", 0.3292, 0.1771, 0.6102], ["O", 0.2461, 0.8439, 0.7656], ["Nb", 0.0142, 0.727, 0.7682], ["O", 0.6454, 0.8987, 0.766], ["Nb", 0.3309, 0.8333, 0.9364], ["O", 0.1616, 0.622, 0.7058], ["O", 0.8269, 0.1597, 0.9647], ["O", 0.8385, 0.1555, 0.6093], ["O", 0.4482, 0.9061, 0.661], ["Nb", 0.842, 0.3468, 0.9357], ["Ga", 0.6062, 0.1617, 0.6343], ["O", 0.3155, 0.3078, 0.6613], ["O", 0.3354, 0.6725, 0.9661], ["Ga", 0.2159, 0.2999, 0.7386], ["Ga", 0.4632, 0.329, 0.6322], ["O", 0.8552, 0.6652, 0.6112], ["O", 0.944, 0.1206, 0.6544], ["Ga", 0.1668, 0.0804, 0.7907], ["O", 0.5082, 0.3385, 0.7208], ["O", 0.3392, 0.9909, 0.7099], ["Nb", 0.6441, 0.0705, 0.7767], ["O", 0.1677, 0.2783, 0.8682], ["Ga", 0.264, 0.8067, 0.7269], ["O", 0.2794, 0.1822, 0.7578], ["Nb", 0.6873, 0.999, 0.9387], ["O", 0.08, 0.7068, 0.8061], ["Ga", 0.707, 0.6766, 0.6682], ["O", 0.789, 0.978, 0.9101], ["O", 0.8551, 0.6704, 0.9662], ["O", 0.1701, 0.8324, 0.9661], ["Nb", 0.9812, 0.6277, 0.6944], ["O", 0.3134, 0.1476, 0.9653], ["Nb", 0.4874, 0.7869, 0.6401], ["O", 0.5185, 0.9974, 0.8068], ["Nb", 0.0711, 0.59, 0.8435], ["O", 0.6388, 0.3184, 0.6109], ["O", 0.5912, 0.4816, 0.6632], ["Nb", 0.4775, 0.7108, 0.7623], ["O", 0.9733, 0.9727, 0.6097], ["O", 0.5475, 0.1294, 0.7532], ["O", 0.5014, 0.5157, 0.9652], ["O", 0.8103, 0.5094, 0.7128], ["Ga", 0.008, 0.3936, 0.7773], ["O", 0.6543, 0.8463, 0.6085], ["O", 0.4971, 0.9808, 0.9647], ["O", 0.8038, 0.6377, 0.762], ["Nb", 0.301, 0.8587, 0.8074], ["Ga", 0.4475, 0.4067, 0.6892], ["O", 0.4034, 0.6303, 0.6647], ["Ga", 0.8275, 0.9771, 0.6283], ["O", 0.0821, 0.456, 0.865], ["O", 0.5194, 0.0004, 0.6108], ["O", 0.3321, 0.451, 0.712], ["O", 0.0253, 0.9045, 0.7782], ["Ga", 0.3432, 0.5116, 0.9511], ["O", 0.8957, 0.7083, 0.6675], ["Nb", 0.1219, 0.167, 0.6727], ["O", 0.0029, 0.8204, 0.9195], ["Ga", 0.5178, 0.6812, 0.8976], ["O", 0.2606, 0.7596, 0.8431], ["O", 0.4968, 0.8287, 0.9197], ["O", 0.4972, 0.4909, 0.6111], ["O", 0.4056, 0.7522, 0.7313], ["O", 0.1518, 0.8109, 0.6092], ["Ga", 0.7708, 0.9347, 0.8715], ["O", 0.5231, 0.5593, 0.7592], ["O", 0.1617, 0.0238, 0.6675], ["O", 0.0586, 0.766, 0.7258], ["Ga", 0.2495, 0.5327, 0.6887], ["O", 0.1684, 0.1732, 0.9177], ["Ga", 0.9979, 0.6649, 0.9454], ["O", 0.6725, 0.6419, 0.9026], ["O", 0.8293, 0.2185, 0.781], ["O", 0.9949, 0.5002, 0.9655], ["O", 0.9949, 0.5004, 0.6108], ["O", 0.8841, 0.8462, 0.8692], ["Nb", 0.0452, 0.2628, 0.8404], ["O", 0.6948, 0.1695, 0.9207], ["O", 0.2724, 0.0133, 0.811], ["O", 0.184, 0.3524, 0.9652], ["Nb", 0.6631, 0.5402, 0.7352], ["O", 0.1542, 0.7824, 0.6634], ["O", 0.9875, 0.5377, 0.7625], ["Nb", 0.9719, 0.329, 0.6393], ["O", 0.3706, 0.7099, 0.7917], ["O", 0.02, 0.0, 0.9658], ["Ga", 0.1574, 0.3359, 0.9049], ["O", 0.1055, 0.3698, 0.6702], ["O", 0.3509, 0.6916, 0.6106], ["Ga", 0.4034, 0.1449, 0.735], ["O", 0.5841, 0.7931, 0.8664], ["O", 0.6789, 0.862, 0.9658], ["O", 0.4692, 0.1694, 0.6567], ["O", 0.6685, 0.6624, 0.7083], ["O", 0.0301, 0.4214, 0.8162], ["O", 0.1229, 0.3362, 0.6122], ["Nb", 0.1673, 0.033, 0.9389], ["O", 0.1666, 0.6838, 0.9233], ["O", 0.783, 0.2453, 0.6523], ["O", 0.9772, 0.5143, 0.6611]]}, "definitions": "The barrier for holes is the channel's valence edge less the insulator's, and that for electrons is the insulator's conduction edge less the channel's. By our own rule, the glass's valence edge passes over one filled level for every 20 anions, which in oxides usually puts it 0.2 to 0.7 eV under the highest, and with nitrogen can put it further. Its conduction edge passes over up to as many empty levels that are spread over fewer than ten atoms.", "run_times": ["r²SCAN and HSE06 on the channel's crystal (8 atoms): 8 s on 16 vCPUs (Intel Xeon).", "melt, quench and vibrations of the glass with PET-MAD, 6 runs (108 atoms): 2,127 to 2,762 s each on 4 vCPUs (AMD EPYC).", "r²SCAN relaxation of the glass in the DFT code, 6 runs (108 atoms): 172 to 820 s each on 16 vCPUs (AMD EPYC, Intel Xeon).", "levels of the glass in the DFT code, once with HSE06 and twice with dielectric-dependent PBE0, 6 runs (108 atoms): 312 to 695 s each on 16 vCPUs (AMD EPYC, Intel Xeon).", "melt and quench of the insulator on the channel with PET-MAD, 10 runs (282 atoms): 918 to 2,003 s each on 16 vCPUs (AMD EPYC, Intel Xeon).", "r²SCAN relaxation of the stack in the DFT code, 10 runs (378 atoms): 233 to 570 s each on 16 vCPUs (AMD EPYC, Intel Xeon)."]}